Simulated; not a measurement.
{"formula": "Rb2TcBr2Cl4", "space_group": "I4/mmm", "property": "effective masses", "method": {"name": "r²SCAN+rVV10 without spin–orbit coupling or phonons, as the bare bands' conductivity masses, averaged over each edge's carriers at 300 K", "program": "The DFT code and BoltzTraP2 26.3.1"}, "notes": ["A carrier's mass is the harmonic mean over directions.", "The distance to the next band is the least at one k-point, among the states within 0.1 eV of the edge.", "The moments are held in their order, which a real crystal may have lost at 300 K. Another order, even of nearly the same energy, can halve or double a heavy mass.", "Values are capped at 50 mₑ. A heavier mass is only rough, and the interpolation's noise can make it far too light.", "The remaining notes are on the crystal's structure and ground state.", "Without a U, the gap in r²SCAN+rVV10 of a compound with moments on an open d shell can be several times too narrow.", "r²SCAN+rVV10 can choose the wrong magnetic order, or give one to a crystal that really has none."], "caution": "Some of these results are doubtful; see the notes after them.", "structure": {"cell": {"a": 7.131, "c": 10.01}, "sites": [["Rb", "4d", 0, 0.5, 0.25], ["Tc", "2a", 0, 0, 0], ["Br", "4e", 0, 0, 0.2514], ["Cl", "8h", 0.2343, 0.2343, 0]], "relaxed_in": "r²SCAN+rVV10", "starting_structure": "a calculated one from the Alexandria database"}, "values": {"electron_mass_mₑ": 3.4, "electron_masses_by_direction_mₑ": {"in the ab plane": 2.3, "along c": "over 50"}, "electron_density_of_states_mass_mₑ": 4.2, "effective_density_of_conduction_states_at_300_K_per_cm3": 2.2e+20, "distance_to_the_next_conduction_band_of_its_spin_eV": 0.02, "hole_mass_mₑ": 3.0, "hole_masses_by_direction_mₑ": {"in the ab plane": 2.2, "along c": 8.2}, "hole_density_of_states_mass_mₑ": 4.8, "effective_density_of_valence_states_at_300_K_per_cm3": 2.6e+20, "distance_to_the_next_valence_band_of_its_spin_eV": 0.0}, "ground_state": {"method": "r²SCAN+rVV10", "program": "dft", "energy_above_hull_meV_per_atom": 4, "magnetic_order": "antiferromagnetic"}, "notes_on_the_results": {"notes": ["Electrons: 2.30 mₑ in the ab plane and 54 along c, with a harmonic mean of 3.38. Their density-of-states mass, with all bands and valleys, is 4.20 mₑ. At the edge's own wavevector, the next band of its spin lies 0.17 eV higher. Among the states within 0.1 eV of the edge, that vertical distance falls to about 0.02 eV.", "HSE06 puts a band edge in another valley, so the masses may differ from these.", "The magnetic cell is twice as large as the crystal's primitive cell. That folds the bands, so the next band can be the same one, brought from another wavevector."], "on_the_method": {"known_error": "We have no test on magnets or on bands as narrow as its electrons', whose masses depend strongly on the functional, and whose real carriers often hop as small polarons."}}, "run_times": {"this_property": ["r²SCAN+rVV10 single point with band energies, 7 runs (18 atoms, 72 k-points, spin-polarised): from 7 s (bands at 18 k-points) to 68 s (bands at 320 k-points) on 16 vCPUs, summing to 4.2 min.", "BoltzTraP2, band interpolation and Boltzmann transport (18 atoms, 18 bands, 364 irreducible k-points): 7 s on 4 vCPUs (Intel Xeon).", "Together these used 68 vCPU-minutes."]}}